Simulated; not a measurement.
{"formula": "MgFeP2O7", "space_group": "P-1", "property": "band gap", "method": {"name": "HSE06, without phonons or spin–orbit coupling", "program": "dft", "known_error": "In our tests on 44 magnetic insulators of 3d metals, HSE06 missed the measured gap, mostly an edge of absorption, by 0.7 eV on average, and was usually too wide."}, "notes": ["Whether the gap is direct is judged in the zone of the magnetic cell, which is twice as large as the crystal's primitive cell and folds its bands.", "Excitations within a partly filled d shell can absorb light far below this gap.", "The remaining notes are on the crystal's structure and ground state.", "r²SCAN+U can choose the wrong magnetic order, or give one to a crystal that really has none."], "values": {"band_gap_eV": 4.32, "gap_type": "direct", "least_direct_gap_eV": 4.32, "sizes_of_the_largest_moments_within_atomic_spheres_μB": {"Fe": 3.4}}, "structure": {"cell": {"a": 5.495, "b": 6.365, "c": 7.343, "alpha": 82.12, "beta": 86.42, "gamma": 72.25}, "sites": [["Mg", "2i", 0.1707, 0.3442, 0.3487], ["Fe", "2i", 0.2384, 0.8435, 0.8028], ["P", "2i", 0.2763, 0.8016, 0.3879], ["P", "2i", 0.3067, 0.3182, 0.908], ["O", "2i", 0.1092, 0.649, 0.4314], ["O", "2i", 0.1245, 0.0422, 0.3309], ["O", "2i", 0.1406, 0.549, 0.8294], ["O", "2i", 0.1918, 0.1356, 0.8887], ["O", "2i", 0.3892, 0.3145, 0.1029], ["O", "2i", 0.4319, 0.7201, 0.2084], ["O", "2i", 0.4577, 0.7785, 0.544]], "relaxed_in": "r²SCAN+U (U = 2.5 eV on Fe)", "starting_structure": "a calculated one from the Materials Project"}, "ground_state": {"method": "r²SCAN+U", "program": "dft", "energy_above_hull_meV_per_atom": 0, "band_gap_eV": 3.61, "magnetic_order": "antiferromagnetic"}, "run_times": {"this_property": ["HSE06 single point with band energies (44 atoms, 12 k-points, bands at 6 k-points, spin-polarised): 88 s on 16 vCPUs (AMD EPYC)."]}}